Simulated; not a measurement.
{"formula": "Mg2Mn3O8", "space_group": "C2/m", "property": "dielectric response", "method": {"name": "r²SCAN+U (U = 1.7 eV on Mn) finite displacements for the vibrations and the Born charges, by forces and Berry phases, and HSE06 perturbation theory for the electronic permittivity, at 0 K, in its magnetic order and averaged over that order's domains", "program": "dft", "known_error": "In our tests of this method on magnetic insulators in which HSE06 gave a value, most of them with a U, the electronic permittivity was typically 5% from the measured one (12 crystals, whose mean errors reached 10%), and the static one typically 7% (15, many measured at room temperature, whose mean errors reached 21%)."}, "notes": ["Perturbation theory here doesn't take r²SCAN with spin, so the electronic permittivity is HSE06's, on the same structure.", "The indices and the reflectance, at normal incidence, hold well below the gap and above the vibrations, and the polarisability is by Clausius and Mossotti's relation. A single permittivity is a mean over directions, and the single index and the reflectance follow from the mean electronic permittivity. The principal indices are listed lowest first, and the birefringence is their spread.", "Tensors have x along a and y in the plane of a and b, and a Born tensor is that of the atom at its site's listed position, with a row for each direction of the field. An element's sites are numbered in the structure's order.", "The listed frequencies are harmonic, at Γ and transverse, with each degenerate set given once. Stability away from Γ wasn't calculated.", "The remaining notes are on the crystal's structure and ground state.", "In our tests on oxides, the gap in r²SCAN with a U missed measured ones by 0.5 eV on average, and was about as often too wide as too narrow.", "r²SCAN+U can choose the wrong magnetic order, or give one to a crystal that really has none."], "structure": {"cell": {"a": 10.092, "b": 5.678, "c": 4.829, "beta": 107.95}, "sites": [["Mg", "4i", 0.279, 0, 0.8577], ["Mn", "2a", 0, 0, 0], ["Mn", "4h", 0, 0.2604, 0.5], ["O", "4i", 0.1036, 0, 0.4016], ["O", "4i", 0.3932, 0, 0.5777], ["O", "8j", 0.1133, 0.2268, 0.8921]], "relaxed_in": "r²SCAN+U (U = 1.7 eV on Mn)", "starting_structure": "a calculated one from the Materials Project"}, "values": {"static_permittivity": 12.7, "electronic_permittivity": 5.02, "ionic_permittivity": 7.68, "refractive_index": 2.24, "principal_refractive_indices": [1.905, 2.369, 2.409], "birefringence": 0.504, "reflectance_below_the_gap": 0.146, "electronic_polarisability_Å3_per_formula_unit": 18.0, "static_permittivity_tensor": [[9.0, 0, -0.48], [0, 14.2, 0], [-0.48, 0, 14.9]], "electronic_permittivity_tensor": [[3.79, 0, -0.55], [0, 5.8, 0], [-0.55, 0, 5.45]], "born_charges_e": [{"site": "Mg", "mean": 2.4, "tensor": [[2.97, 0, 0.32], [0, 1.98, 0], [0.46, 0, 2.24]]}, {"site": "Mn1", "mean": 3.83, "tensor": [[2.71, 0, -1.64], [0, 3.65, 0], [-2.41, 0, 5.12]]}, {"site": "Mn2", "mean": 3.85, "tensor": [[1.53, 0, -0.46], [0, 5.79, 0], [-0.1, 0, 4.23]]}, {"site": "O1", "mean": -2.1, "tensor": [[-1.09, 0, 0.35], [0, -2.63, 0], [0.25, 0, -2.59]]}, {"site": "O2", "mean": -2.03, "tensor": [[-1.57, 0, 0.45], [0, -3.41, 0], [0.44, 0, -1.12]]}, {"site": "O3", "mean": -2.01, "tensor": [[-1.6, -0.56, 0.08], [-0.68, -1.78, 0.33], [0.07, 0.46, -2.66]]}], "infrared_active_frequencies_cm-1": [243, 246, 246, 312, 326, 348, 378, 402, 457, 460, 480, 510, 535, 572, 594, 623, 632, 674], "permittivity_that_each_adds": [0.53, 0.54, 0.04, 0.77, 0.22, 0.34, 0.01, 0.66, 1.37, 0.97, 0.2, 0.99, 0.43, 0.1, 0.2, 0.05, 0.06, 0.2], "other_optical_frequencies_cm-1": [230, 232, 274, 287, 305, 329, 366, 428, 455, 458, 491, 518, 531, 565, 613, 629, 659, 706], "highest_polar_longitudinal_frequency_cm-1": 759}, "ground_state": {"method": "r²SCAN+U", "program": "dft", "energy_above_hull_meV_per_atom": 6, "magnetic_order": "antiferromagnetic"}, "notes_on_the_results": {"notes": ["Of the 7.68 that the ions add to the mean permittivity, 1.37 comes from the vibration at 457 cm⁻¹ (kinetic energy 80% O and 20% Mn), 0.99 from that at 510 cm⁻¹ (83% O and 16% Mn) and 0.97 from that at 460 cm⁻¹ (56% Mn and 41% O). The lowest vibration that adds 0.1 or more is at 243 cm⁻¹ (46% Mn, 36% Mg and 19% O), and adds 0.53. The polar vibrations' mean frequency, weighted by what each adds and taken over inverse squares, is 375 cm⁻¹.", "The lowest optical vibration's kinetic energy is 61% Mn, 21% Mg and 18% O, and the highest one's 93% O.", "The structure's symmetry forbids piezoelectricity.", "For comparison, the crystal was relaxed again and calculated wholly in PBEsol, with a U of 3.9 eV on Mn. Its volume there is 0.6% larger. Its gap on the k-mesh is then 2.05 eV. That gives a mean electronic permittivity of 5.85 and a static one of 13.0, with the lowest vibration at 221 cm⁻¹. That relaxation, and any run in PBEsol with phonons or Berry phases, count in this record's times, but not in its values.", "The remaining notes are on the crystal's structure and ground state.", "The crystal lies 6 meV per atom above another structure of this formula, one built by analogy with a form of Ca₂Pt₃O₈, in space group R-3m."]}, "run_times": {"this_property": ["r²SCAN+U finite-difference Γ-point phonons with their ground state (26 atoms, 60 k-points, spin-polarised): 8.2 min on 16 vCPUs (AMD EPYC).", "r²SCAN+U single point with Berry-phase polarisation, 40 runs (26 atoms, 90 k-points, spin-polarised): 16 to 49 s each on 16 vCPUs, summing to 23 min.", "HSE06 single point (26 atoms, 18 k-points, spin-polarised): 29 s on 16 vCPUs (AMD EPYC).", "HSE06 DFPT permittivity and Born charges with their ground state (26 atoms, 18 k-points, further k-points of its own for the field's response, spin-polarised): 11 min on 32 vCPUs (Intel Xeon).", "PBEsol+U single point (26 atoms, 32 k-points, spin-polarised): 22 s on 4 vCPUs (AMD EPYC).", "PBEsol+U single point (26 atoms, 160 k-points, spin-polarised): 29 s on 16 vCPUs (AMD EPYC).", "PBEsol+U relaxation (26 atoms, 32 k-points, spin-polarised, 6 steps): 11 s on 16 vCPUs (AMD EPYC).", "PBEsol+U single point with band energies, 3 runs (26 atoms, 160 k-points, spin-polarised): from 19 s (bands at 15 k-points) to 41 s (bands at 142 k-points) on 16 vCPUs (AMD EPYC), summing to 87 s.", "PBEsol+U DFPT Γ-point phonons, permittivity and Born charges with their ground state (26 atoms, 60 k-points, further k-points of its own for the field's response, spin-polarised): 4.3 min on 16 vCPUs (AMD EPYC).", "Together these used 16 vCPU-hours."]}}